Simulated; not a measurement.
{"material": "amorphous TaYO₄ on GaN", "family": "amorphous insulators on GaN and silicon carbide", "design": {"channel": "GaN", "host": "Y", "guest": "Ta", "share": 0.5, "nitrogen": 0}, "what": "one periodic stack of amorphous TaYO₄ and GaN(0001), with two interfaces", "formula": "Ga120Ta17Y17H18N120O77", "method": "Quenched from the melt with the learned potential PET-MAD, and partly relaxed in r²SCAN with the channel's inner planes held. The barriers use this stack's line-up, HSE06 edges for the channel, and dielectric-dependent PBE0 edges for the vibrating glass. The channel is two mirrored halves, whose backs are capped with hydrogen and face each other across a gap.", "check_against_measurements": {"summary": "Barriers for holes were compared with 18 photoemission values from three groups, mostly of simple oxides on GaN. A change of insulator within one group's values was 0.63 eV off, against 1.03 eV for predicting no change, but among the metal oxides alone it was hardly better than predicting no change. Barriers for electrons failed the same check (1.6 eV off, no better than no change), and oxynitrides, the interface's own dipole and the other properties are unchecked.", "properties": {"barrier for holes": {"bar": "missed, with an error in a change of 0.63 eV, where 0.5 was allowed and predicting no change gives 1.03", "least_change_taken_as_resolved": "0.65 eV"}}, "failed": {"barrier for electrons": "an error in a change of 1.63 eV, against a bar of 0.50 and 1.60 for predicting no change"}}, "known_limit": "Against 12 measured cases on GaN and SiC, ten of this method's conduction edges were within about 0.8 eV, as often high as low. MgO's was about 3 eV too low, and that of an oxide of Al and Ti 1.5 eV too high. So a change in the barrier for electrons between insulators was no better than predicting none.", "caveats": ["By our own rule, a cell is partly crystallised if its cations' strongest Bragg peak is over half a perfect crystal's. Glassy ones have 0.15 to 0.4 of it, and some lie between.", "The hybrid's gaps of these glasses can miss those of real films by about 2 eV either way. Silica's is 9.9 eV against a measured 8.9 (Afanas'ev and Stesmans, 2000), and MgO's barriers on GaN are 2.3 eV for holes and 0.1 for electrons, against a measured 1.2 and 2.8 (Supardan and colleagues, 2019)."], "against_photoemission": "This very pair wasn't compared. In the check's Ta₂O₅ on GaN, the insulator's conduction edge over the channel's valence edge is 0.78 eV above one group's measured value, and the barrier for holes is 0.44 eV above one group's measured value. This design may miss by another amount.", "quench_ps": 13.8, "partly_crystallised": false, "strongest_bragg_peak_of_the_cations": 0.269, "barriers_ev": {"electrons": 1.374, "holes": 1.401}, "r2scan_gap_at_one_k_point_ev": 2.402, "largest_force_left_ev_angstrom": 0.032, "structure_from_learned_potential": {"lattice_angstrom": [[9.567, 5.524, 0.0], [-9.567, 5.524, 0.0], [0.0, 0.0, 45.199]], "sites_fractional": [["Ga", 0.0068, 0.5016, 0.6228], ["Ga", 0.1735, 0.8362, 0.6162], ["Ga", 0.0013, 0.0001, 0.6183], ["Ga", 0.164, 0.3292, 0.622], ["Ga", 0.3339, 0.6654, 0.6188], ["Ga", 0.3348, 0.1707, 0.6182], ["Ga", 0.5033, 0.5014, 0.6204], ["Ga", 0.6636, 0.8319, 0.6234], ["Ga", 0.5014, 0.0026, 0.62], ["Ga", 0.6687, 0.3337, 0.62], ["Ga", 0.8356, 0.6687, 0.6201], ["Ga", 0.8327, 0.1658, 0.6242], ["N", 0.1667, 0.6651, 0.6054], ["N", 0.3385, 0.0055, 0.6049], ["N", 0.1669, 0.1664, 0.6054], ["N", 0.3327, 0.4964, 0.6068], ["N", 0.5009, 0.8349, 0.6069], ["N", 0.5047, 0.3369, 0.6055], ["N", 0.6697, 0.6702, 0.6069], ["N", 0.8308, 0.9989, 0.6081], ["N", 0.6705, 0.1671, 0.6066], ["N", 0.8382, 0.5021, 0.608], ["N", 0.0015, 0.8325, 0.6053], ["N", 0.9984, 0.3316, 0.6078], ["Ga", 0.1659, 0.665, 0.5627], ["Ga", 0.3349, 0.0014, 0.5623], ["Ga", 0.1668, 0.1672, 0.5627], ["Ga", 0.3329, 0.4986, 0.5636], ["Ga", 0.5007, 0.8338, 0.5635], ["Ga", 0.5013, 0.3344, 0.5628], ["Ga", 0.6671, 0.6677, 0.5636], ["Ga", 0.832, 0.0002, 0.5642], ["Ga", 0.668, 0.1668, 0.5636], ["Ga", 0.8346, 0.5003, 0.564], ["Ga", 0.9995, 0.833, 0.5625], ["Ga", 0.9993, 0.3325, 0.5644], ["N", 0.0, 0.5, 0.5491], ["N", 0.1667, 0.8333, 0.5491], ["N", 0.0, 0.0, 0.5491], ["N", 0.1667, 0.3333, 0.5491], ["N", 0.3333, 0.6667, 0.5491], ["N", 0.3333, 0.1667, 0.5491], ["N", 0.5, 0.5, 0.5491], ["N", 0.6667, 0.8333, 0.5491], ["N", 0.5, 0.0, 0.5491], ["N", 0.6667, 0.3333, 0.5491], ["N", 0.8333, 0.6667, 0.5491], ["N", 0.8333, 0.1667, 0.5491], ["Ga", 0.0, 0.5, 0.5058], ["Ga", 0.1667, 0.8333, 0.5058], ["Ga", 0.0, 0.0, 0.5058], ["Ga", 0.1667, 0.3333, 0.5058], ["Ga", 0.3333, 0.6667, 0.5058], ["Ga", 0.3333, 0.1667, 0.5058], ["Ga", 0.5, 0.5, 0.5058], ["Ga", 0.6667, 0.8333, 0.5058], ["Ga", 0.5, 0.0, 0.5058], ["Ga", 0.6667, 0.3333, 0.5058], ["Ga", 0.8333, 0.6667, 0.5058], ["Ga", 0.8333, 0.1667, 0.5058], ["N", 0.1667, 0.6667, 0.4917], ["N", 0.3333, 1.0, 0.4917], ["N", 0.1667, 0.1667, 0.4917], ["N", 0.3333, 0.5, 0.4917], ["N", 0.5, 0.8333, 0.4917], ["N", 0.5, 0.3333, 0.4917], ["N", 0.6667, 0.6667, 0.4917], ["N", 0.8333, 1.0, 0.4917], ["N", 0.6667, 0.1667, 0.4917], ["N", 0.8333, 0.5, 0.4917], ["N", 0.0, 0.8333, 0.4917], ["N", 1.0, 0.3333, 0.4917], ["Ga", 0.1667, 0.6667, 0.4484], ["Ga", 0.3333, 1.0, 0.4484], ["Ga", 0.1667, 0.1667, 0.4484], ["Ga", 0.3333, 0.5, 0.4484], ["Ga", 0.5, 0.8333, 0.4484], ["Ga", 0.5, 0.3333, 0.4484], ["Ga", 0.6667, 0.6667, 0.4484], ["Ga", 0.8333, 1.0, 0.4484], ["Ga", 0.6667, 0.1667, 0.4484], ["Ga", 0.8333, 0.5, 0.4484], ["Ga", 0.0, 0.8333, 0.4484], ["Ga", 1.0, 0.3333, 0.4484], ["N", 0.0, 0.5, 0.4342], ["N", 0.1667, 0.8333, 0.4342], ["N", 0.0, 0.0, 0.4342], ["N", 0.1667, 0.3333, 0.4342], ["N", 0.3333, 0.6667, 0.4342], ["N", 0.3333, 0.1667, 0.4342], ["N", 0.5, 0.5, 0.4342], ["N", 0.6667, 0.8333, 0.4342], ["N", 0.5, 0.0, 0.4342], ["N", 0.6667, 0.3333, 0.4342], ["N", 0.8333, 0.6667, 0.4342], ["N", 0.8333, 0.1667, 0.4342], ["Ga", 0.0, 0.5, 0.3909], ["Ga", 0.1667, 0.8333, 0.3909], ["Ga", 0.0, 0.0, 0.3909], ["Ga", 0.1667, 0.3333, 0.3909], ["Ga", 0.3333, 0.6667, 0.3909], ["Ga", 0.3333, 0.1667, 0.3909], ["Ga", 0.5, 0.5, 0.3909], ["Ga", 0.6667, 0.8333, 0.3909], ["Ga", 0.5, 0.0, 0.3909], ["Ga", 0.6667, 0.3333, 0.3909], ["Ga", 0.8333, 0.6667, 0.3909], ["Ga", 0.8333, 0.1667, 0.3909], ["N", 0.1667, 0.6667, 0.3768], ["N", 0.3333, 1.0, 0.3768], ["N", 0.1667, 0.1667, 0.3768], ["N", 0.3333, 0.5, 0.3768], ["N", 0.5, 0.8333, 0.3768], ["N", 0.5, 0.3333, 0.3768], ["N", 0.6667, 0.6667, 0.3768], ["N", 0.8333, 1.0, 0.3768], ["N", 0.6667, 0.1667, 0.3768], ["N", 0.8333, 0.5, 0.3768], ["N", 0.0, 0.8333, 0.3768], ["N", 1.0, 0.3333, 0.3768], ["H", 0.3333, 1.0, 0.3542], ["H", 0.1667, 0.1667, 0.3542], ["H", 0.3333, 0.5, 0.3542], ["H", 0.5, 0.8333, 0.3542], ["H", 0.6667, 0.6667, 0.3542], ["H", 0.6667, 0.1667, 0.3542], ["H", 0.8333, 0.5, 0.3542], ["H", 0.0, 0.8333, 0.3542], ["H", 1.0, 0.3333, 0.3542], ["Ga", 0.9976, 0.4993, 0.0001], ["Ga", 0.1629, 0.8333, 0.0014], ["Ga", 0.9989, 0.0002, 0.0004], ["Ga", 0.1651, 0.3332, 0.9973], ["Ga", 0.3291, 0.6659, 0.0025], ["Ga", 0.3315, 0.1676, 0.0001], ["Ga", 0.4955, 0.5004, 0.998], ["Ga", 0.6608, 0.8336, 0.0025], ["Ga", 0.496, 0.9997, 0.0022], ["Ga", 0.664, 0.334, 0.001], ["Ga", 0.8272, 0.6649, 0.9978], ["Ga", 0.8297, 0.1635, 0.9988], ["N", 0.1614, 0.6661, 0.0152], ["N", 0.33, 0.0008, 0.015], ["N", 0.1657, 0.1685, 0.0139], ["N", 0.3294, 0.4986, 0.0139], ["N", 0.4955, 0.834, 0.0161], ["N", 0.4969, 0.3354, 0.014], ["N", 0.6626, 0.666, 0.0136], ["N", 0.8317, 0.9997, 0.0141], ["N", 0.6657, 0.1662, 0.0142], ["N", 0.8302, 0.5008, 0.0137], ["N", 0.9939, 0.8299, 0.0139], ["N", 0.9966, 0.33, 0.0131], ["Ga", 0.1657, 0.6665, 0.0579], ["Ga", 0.3328, 0.0004, 0.0579], ["Ga", 0.167, 0.1676, 0.057], ["Ga", 0.3329, 0.4989, 0.057], ["Ga", 0.4994, 0.8334, 0.0585], ["Ga", 0.4995, 0.334, 0.0571], ["Ga", 0.6662, 0.6657, 0.0569], ["Ga", 0.8338, 0.0006, 0.0574], ["Ga", 0.6674, 0.1669, 0.0574], ["Ga", 0.8333, 0.5007, 0.057], ["Ga", 0.9986, 0.8323, 0.0571], ["Ga", 0.0, 0.3327, 0.0566], ["N", 0.0, 0.5, 0.0716], ["N", 0.1667, 0.8333, 0.0716], ["N", 0.0, 0.0, 0.0716], ["N", 0.1667, 0.3333, 0.0716], ["N", 0.3333, 0.6667, 0.0716], ["N", 0.3333, 0.1667, 0.0716], ["N", 0.5, 0.5, 0.0716], ["N", 0.6667, 0.8333, 0.0716], ["N", 0.5, 0.0, 0.0716], ["N", 0.6667, 0.3333, 0.0716], ["N", 0.8333, 0.6667, 0.0716], ["N", 0.8333, 0.1667, 0.0716], ["Ga", 0.0, 0.5, 0.1149], ["Ga", 0.1667, 0.8333, 0.1149], ["Ga", 0.0, 0.0, 0.1149], ["Ga", 0.1667, 0.3333, 0.1149], ["Ga", 0.3333, 0.6667, 0.1149], ["Ga", 0.3333, 0.1667, 0.1149], ["Ga", 0.5, 0.5, 0.1149], ["Ga", 0.6667, 0.8333, 0.1149], ["Ga", 0.5, 0.0, 0.1149], ["Ga", 0.6667, 0.3333, 0.1149], ["Ga", 0.8333, 0.6667, 0.1149], ["Ga", 0.8333, 0.1667, 0.1149], ["N", 0.1667, 0.6667, 0.1291], ["N", 0.3333, 1.0, 0.1291], ["N", 0.1667, 0.1667, 0.1291], ["N", 0.3333, 0.5, 0.1291], ["N", 0.5, 0.8333, 0.1291], ["N", 0.5, 0.3333, 0.1291], ["N", 0.6667, 0.6667, 0.1291], ["N", 0.8333, 1.0, 0.1291], ["N", 0.6667, 0.1667, 0.1291], ["N", 0.8333, 0.5, 0.1291], ["N", 0.0, 0.8333, 0.1291], ["N", 1.0, 0.3333, 0.1291], ["Ga", 0.1667, 0.6667, 0.1724], ["Ga", 0.3333, 1.0, 0.1724], ["Ga", 0.1667, 0.1667, 0.1724], ["Ga", 0.3333, 0.5, 0.1724], ["Ga", 0.5, 0.8333, 0.1724], ["Ga", 0.5, 0.3333, 0.1724], ["Ga", 0.6667, 0.6667, 0.1724], ["Ga", 0.8333, 1.0, 0.1724], ["Ga", 0.6667, 0.1667, 0.1724], ["Ga", 0.8333, 0.5, 0.1724], ["Ga", 0.0, 0.8333, 0.1724], ["Ga", 1.0, 0.3333, 0.1724], ["N", 0.0, 0.5, 0.1865], ["N", 0.1667, 0.8333, 0.1865], ["N", 0.0, 0.0, 0.1865], ["N", 0.1667, 0.3333, 0.1865], ["N", 0.3333, 0.6667, 0.1865], ["N", 0.3333, 0.1667, 0.1865], ["N", 0.5, 0.5, 0.1865], ["N", 0.6667, 0.8333, 0.1865], ["N", 0.5, 0.0, 0.1865], ["N", 0.6667, 0.3333, 0.1865], ["N", 0.8333, 0.6667, 0.1865], ["N", 0.8333, 0.1667, 0.1865], ["Ga", 0.0, 0.5, 0.2298], ["Ga", 0.1667, 0.8333, 0.2298], ["Ga", 0.0, 0.0, 0.2298], ["Ga", 0.1667, 0.3333, 0.2298], ["Ga", 0.3333, 0.6667, 0.2298], ["Ga", 0.3333, 0.1667, 0.2298], ["Ga", 0.5, 0.5, 0.2298], ["Ga", 0.6667, 0.8333, 0.2298], ["Ga", 0.5, 0.0, 0.2298], ["Ga", 0.6667, 0.3333, 0.2298], ["Ga", 0.8333, 0.6667, 0.2298], ["Ga", 0.8333, 0.1667, 0.2298], ["N", 0.1667, 0.6667, 0.244], ["N", 0.3333, 1.0, 0.244], ["N", 0.1667, 0.1667, 0.244], ["N", 0.3333, 0.5, 0.244], ["N", 0.5, 0.8333, 0.244], ["N", 0.5, 0.3333, 0.244], ["N", 0.6667, 0.6667, 0.244], ["N", 0.8333, 1.0, 0.244], ["N", 0.6667, 0.1667, 0.244], ["N", 0.8333, 0.5, 0.244], ["N", 0.0, 0.8333, 0.244], ["N", 1.0, 0.3333, 0.244], ["H", 0.3333, 1.0, 0.2666], ["H", 0.1667, 0.1667, 0.2666], ["H", 0.3333, 0.5, 0.2666], ["H", 0.5, 0.8333, 0.2666], ["H", 0.6667, 0.6667, 0.2666], ["H", 0.6667, 0.1667, 0.2666], ["H", 0.8333, 0.5, 0.2666], ["H", 0.0, 0.8333, 0.2666], ["H", 1.0, 0.3333, 0.2666], ["Y", 0.218, 0.704, 0.8659], ["O", 0.8802, 0.4286, 0.9029], ["O", 0.6684, 0.3196, 0.6609], ["O", 0.5707, 0.8712, 0.7449], ["Y", 0.3337, 0.1255, 0.8721], ["O", 0.5184, 0.5142, 0.6608], ["O", 0.0501, 0.6939, 0.7001], ["O", 0.6757, 0.6008, 0.8342], ["Y", 0.6555, 0.6902, 0.932], ["Y", 0.5918, 0.9471, 0.6955], ["Y", 0.4737, 0.5761, 0.851], ["O", 0.6167, 0.6986, 0.7821], ["O", 0.8472, 0.018, 0.7748], ["Ta", 0.2268, 0.2435, 0.8032], ["Ta", 0.2396, 0.0716, 0.7381], ["O", 0.2815, 0.9111, 0.8497], ["O", 0.6068, 0.4649, 0.7704], ["O", 0.8582, 0.5388, 0.7895], ["Y", 0.9938, 0.1276, 0.6916], ["O", 0.489, 0.001, 0.9603], ["O", 0.1499, 0.6946, 0.7944], ["O", 0.6391, 0.8426, 0.962], ["O", 0.1864, 0.8868, 0.7568], ["O", 0.2654, 0.1259, 0.826], ["Ta", 1.0, 0.5338, 0.8142], ["O", 0.3288, 0.0009, 0.9153], ["O", 0.0197, 0.8393, 0.9107], ["O", 0.291, 0.3409, 0.8607], ["O", 0.0251, 0.5028, 0.6642], ["O", 0.175, 0.8499, 0.96], ["O", 0.9955, 0.4966, 0.9598], ["O", 0.4139, 0.1925, 0.7571], ["Ta", 0.0374, 0.8394, 0.6782], ["O", 0.3122, 0.661, 0.6587], ["O", 0.9432, 0.2272, 0.881], ["O", 0.1524, 0.5041, 0.8412], ["O", 0.831, 0.1612, 0.6659], ["O", 0.0147, 0.6497, 0.8451], ["O", 0.184, 0.4385, 0.8995], ["Ta", 0.4479, 0.5236, 0.7654], ["O", 0.3958, 0.4297, 0.8068], ["O", 0.025, 0.4018, 0.7827], ["Ta", 0.6215, 0.3152, 0.7465], ["Ta", 0.7454, 0.6305, 0.7969], ["O", 0.2483, 0.354, 0.7618], ["O", 0.6307, 0.1748, 0.7128], ["O", 0.3396, 0.1601, 0.9587], ["Y", 0.3424, 0.3773, 0.6892], ["O", 0.5088, 0.5704, 0.8964], ["O", 0.5052, 0.0277, 0.6609], ["O", 0.195, 0.1913, 0.7159], ["Y", 0.9722, 0.6855, 0.7456], ["O", 0.1664, 0.3368, 0.9568], ["O", 0.4909, 0.5508, 0.725], ["Ta", 0.3237, 0.8234, 0.9368], ["O", 0.4366, 0.774, 0.8475], ["O", 0.1484, 0.089, 0.7764], ["O", 0.3395, 0.6089, 0.7684], ["Ta", 0.491, 0.1786, 0.6826], ["O", 0.4916, 0.5124, 0.9575], ["Ta", 0.1397, 0.9908, 0.9327], ["Y", 0.1616, 0.9037, 0.8062], ["O", 0.8111, 0.6575, 0.9566], ["O", 0.1881, 0.8573, 0.6568], ["O", 0.5151, 0.3288, 0.7082], ["O", 0.3257, 0.6976, 0.9629], ["O", 0.6826, 0.0484, 0.8301], ["O", 0.1221, 0.5957, 0.7387], ["Y", 0.3378, 0.3802, 0.9231], ["O", 0.8683, 0.3511, 0.8308], ["O", 0.7471, 0.9173, 0.9093], ["O", 0.4844, 0.2847, 0.906], ["O", 0.855, 0.6985, 0.6628], ["O", 0.1772, 0.6984, 0.912], ["Y", 0.7571, 0.2587, 0.8722], ["O", 0.34, 0.0416, 0.7074], ["O", 0.4789, 0.8542, 0.9139], ["O", 0.1528, 0.2945, 0.6617], ["Ta", 0.4884, 0.9642, 0.8349], ["O", 0.022, 0.0033, 0.9604], ["Y", 0.8418, 0.347, 0.6912], ["O", 0.0103, 0.9851, 0.6591], ["Ta", 0.6653, 0.9851, 0.933], ["O", 0.7891, 0.7276, 0.7385], ["O", 0.0715, 0.2332, 0.8218], ["O", 0.9194, 0.7938, 0.7952], ["Ta", 0.2017, 0.6389, 0.6911], ["O", 0.0469, 0.9243, 0.7147], ["Ta", 0.5067, 0.1795, 0.9355], ["Y", 0.9539, 0.6197, 0.9282], ["O", 0.3634, 0.2033, 0.6586], ["O", 0.1892, 0.143, 0.9065], ["Ta", 0.1258, 0.4285, 0.7469], ["O", 0.8173, 0.1415, 0.9569], ["O", 0.7932, 0.4565, 0.7281], ["O", 0.6401, 0.1367, 0.9139], ["O", 0.3529, 0.7983, 0.7087], ["Ta", 0.7393, 0.8701, 0.7512], ["Y", 0.8309, 0.1876, 0.7968], ["Y", 0.6696, 0.6655, 0.6904], ["O", 0.2327, 0.495, 0.7074], ["Ta", 0.1182, 0.3424, 0.8631], ["O", 0.7914, 0.9499, 0.7128], ["Y", 0.3397, 0.8015, 0.7587], ["Y", 0.9918, 0.3349, 0.9311], ["O", 0.6378, 0.3113, 0.9606], ["O", 0.5283, 0.1331, 0.8566], ["O", 0.9777, 0.2922, 0.7243], ["O", 0.415, 0.9506, 0.7975], ["O", 0.6891, 0.2353, 0.772], ["O", 0.6394, 0.8174, 0.6643]]}, "structure_after_r2scan": {"lattice_angstrom": [[9.567, 5.524, 0.0], [-9.567, 5.524, 0.0], [0.0, 0.0, 45.199]], "sites_fractional": [["Ga", 0.007, 0.5014, 0.6228], ["Ga", 0.1736, 0.8364, 0.6164], ["Ga", 0.0018, 1.0, 0.6186], ["Ga", 0.164, 0.3287, 0.6224], ["Ga", 0.3337, 0.6655, 0.619], ["Ga", 0.3355, 0.1711, 0.6183], ["Ga", 0.5035, 0.5019, 0.6207], ["Ga", 0.6635, 0.8323, 0.6233], ["Ga", 0.502, 0.0028, 0.6201], ["Ga", 0.6693, 0.3336, 0.6202], ["Ga", 0.8356, 0.6687, 0.6202], ["Ga", 0.8335, 0.1658, 0.6243], ["N", 0.1669, 0.6655, 0.6055], ["N", 0.3388, 0.0056, 0.6051], ["N", 0.1674, 0.1662, 0.6055], ["N", 0.333, 0.4966, 0.6071], ["N", 0.5006, 0.8348, 0.6068], ["N", 0.5056, 0.3376, 0.6057], ["N", 0.67, 0.6703, 0.607], ["N", 0.8317, 0.9992, 0.6081], ["N", 0.6712, 0.1674, 0.6067], ["N", 0.8384, 0.5023, 0.6081], ["N", 0.0016, 0.8324, 0.6054], ["N", 0.9991, 0.3318, 0.6079], ["Ga", 0.1659, 0.6652, 0.5628], ["Ga", 0.335, 0.0015, 0.5624], ["Ga", 0.1668, 0.1673, 0.5629], ["Ga", 0.3328, 0.4985, 0.5638], ["Ga", 0.5006, 0.8339, 0.5636], ["Ga", 0.5014, 0.3346, 0.563], ["Ga", 0.667, 0.6677, 0.5637], ["Ga", 0.832, 0.0002, 0.5643], ["Ga", 0.6681, 0.1668, 0.5637], ["Ga", 0.8346, 0.5004, 0.564], ["Ga", 0.9995, 0.833, 0.5626], ["Ga", 0.9995, 0.3326, 0.5644], ["N", 0.0, 0.5, 0.5491], ["N", 0.1667, 0.8333, 0.5491], ["N", 0.0, 0.0, 0.5491], ["N", 0.1667, 0.3333, 0.5491], ["N", 0.3333, 0.6667, 0.5491], ["N", 0.3333, 0.1667, 0.5491], ["N", 0.5, 0.5, 0.5491], ["N", 0.6667, 0.8333, 0.5491], ["N", 0.5, 0.0, 0.5491], ["N", 0.6667, 0.3333, 0.5491], ["N", 0.8333, 0.6667, 0.5491], ["N", 0.8333, 0.1667, 0.5491], ["Ga", 0.0, 0.5, 0.5058], ["Ga", 0.1667, 0.8333, 0.5058], ["Ga", 0.0, 0.0, 0.5058], ["Ga", 0.1667, 0.3333, 0.5058], ["Ga", 0.3333, 0.6667, 0.5058], ["Ga", 0.3333, 0.1667, 0.5058], ["Ga", 0.5, 0.5, 0.5058], ["Ga", 0.6667, 0.8333, 0.5058], ["Ga", 0.5, 0.0, 0.5058], ["Ga", 0.6667, 0.3333, 0.5058], ["Ga", 0.8333, 0.6667, 0.5058], ["Ga", 0.8333, 0.1667, 0.5058], ["N", 0.1667, 0.6667, 0.4917], ["N", 0.3333, 1.0, 0.4917], ["N", 0.1667, 0.1667, 0.4917], ["N", 0.3333, 0.5, 0.4917], ["N", 0.5, 0.8333, 0.4917], ["N", 0.5, 0.3333, 0.4917], ["N", 0.6667, 0.6667, 0.4917], ["N", 0.8333, 1.0, 0.4917], ["N", 0.6667, 0.1667, 0.4917], ["N", 0.8333, 0.5, 0.4917], ["N", 0.0, 0.8333, 0.4917], ["N", 1.0, 0.3333, 0.4917], ["Ga", 0.1667, 0.6667, 0.4484], ["Ga", 0.3333, 1.0, 0.4484], ["Ga", 0.1667, 0.1667, 0.4484], ["Ga", 0.3333, 0.5, 0.4484], ["Ga", 0.5, 0.8333, 0.4484], ["Ga", 0.5, 0.3333, 0.4484], ["Ga", 0.6667, 0.6667, 0.4484], ["Ga", 0.8333, 1.0, 0.4484], ["Ga", 0.6667, 0.1667, 0.4484], ["Ga", 0.8333, 0.5, 0.4484], ["Ga", 0.0, 0.8333, 0.4484], ["Ga", 1.0, 0.3333, 0.4484], ["N", 0.0, 0.5, 0.4342], ["N", 0.1667, 0.8333, 0.4342], ["N", 0.0, 0.0, 0.4342], ["N", 0.1667, 0.3333, 0.4342], ["N", 0.3333, 0.6667, 0.4342], ["N", 0.3333, 0.1667, 0.4342], ["N", 0.5, 0.5, 0.4342], ["N", 0.6667, 0.8333, 0.4342], ["N", 0.5, 0.0, 0.4342], ["N", 0.6667, 0.3333, 0.4342], ["N", 0.8333, 0.6667, 0.4342], ["N", 0.8333, 0.1667, 0.4342], ["Ga", 0.0, 0.5, 0.3909], ["Ga", 0.1667, 0.8333, 0.3909], ["Ga", 0.0, 0.0, 0.3909], ["Ga", 0.1667, 0.3333, 0.3909], ["Ga", 0.3333, 0.6667, 0.3909], ["Ga", 0.3333, 0.1667, 0.3909], ["Ga", 0.5, 0.5, 0.3909], ["Ga", 0.6667, 0.8333, 0.3909], ["Ga", 0.5, 0.0, 0.3909], ["Ga", 0.6667, 0.3333, 0.3909], ["Ga", 0.8333, 0.6667, 0.3909], ["Ga", 0.8333, 0.1667, 0.3909], ["N", 0.1667, 0.6667, 0.3768], ["N", 0.3333, 1.0, 0.3768], ["N", 0.1667, 0.1667, 0.3768], ["N", 0.3333, 0.5, 0.3768], ["N", 0.5, 0.8333, 0.3768], ["N", 0.5, 0.3333, 0.3768], ["N", 0.6667, 0.6667, 0.3768], ["N", 0.8333, 1.0, 0.3768], ["N", 0.6667, 0.1667, 0.3768], ["N", 0.8333, 0.5, 0.3768], ["N", 0.0, 0.8333, 0.3768], ["N", 1.0, 0.3333, 0.3768], ["H", 0.3333, 1.0, 0.3542], ["H", 0.1667, 0.1667, 0.3542], ["H", 0.3333, 0.5, 0.3542], ["H", 0.5, 0.8333, 0.3542], ["H", 0.6667, 0.6667, 0.3542], ["H", 0.6667, 0.1667, 0.3542], ["H", 0.8333, 0.5, 0.3542], ["H", 0.0, 0.8333, 0.3542], ["H", 1.0, 0.3333, 0.3542], ["Ga", 0.9988, 0.4996, 0.9999], ["Ga", 0.1646, 0.8337, 0.0016], ["Ga", 0.0007, 0.0005, 0.0006], ["Ga", 0.167, 0.3338, 0.9971], ["Ga", 0.3306, 0.6664, 0.0027], ["Ga", 0.3331, 0.168, 0.0002], ["Ga", 0.4969, 0.5009, 0.9979], ["Ga", 0.6624, 0.8338, 0.0027], ["Ga", 0.4976, 0.9999, 0.0023], ["Ga", 0.6652, 0.334, 0.0012], ["Ga", 0.8287, 0.6651, 0.9978], ["Ga", 0.8314, 0.1638, 0.9989], ["N", 0.1625, 0.6664, 0.0151], ["N", 0.3316, 0.0013, 0.015], ["N", 0.1674, 0.1691, 0.0138], ["N", 0.331, 0.499, 0.0138], ["N", 0.4972, 0.8345, 0.0161], ["N", 0.4984, 0.3358, 0.014], ["N", 0.6641, 0.6662, 0.0136], ["N", 0.8336, 0.0001, 0.0141], ["N", 0.6672, 0.1665, 0.0143], ["N", 0.8317, 0.501, 0.0137], ["N", 0.9955, 0.8303, 0.0139], ["N", 0.9984, 0.3306, 0.0129], ["Ga", 0.1656, 0.6664, 0.0579], ["Ga", 0.333, 0.0005, 0.0579], ["Ga", 0.1672, 0.1679, 0.057], ["Ga", 0.333, 0.4988, 0.057], ["Ga", 0.4995, 0.8335, 0.0585], ["Ga", 0.4995, 0.334, 0.0571], ["Ga", 0.6664, 0.6656, 0.0569], ["Ga", 0.834, 0.0008, 0.0574], ["Ga", 0.6675, 0.167, 0.0575], ["Ga", 0.8335, 0.5008, 0.057], ["Ga", 0.9987, 0.8323, 0.0571], ["Ga", 0.0003, 0.3328, 0.0565], ["N", 0.0, 0.5, 0.0716], ["N", 0.1667, 0.8333, 0.0716], ["N", 0.0, 0.0, 0.0716], ["N", 0.1667, 0.3333, 0.0716], ["N", 0.3333, 0.6667, 0.0716], ["N", 0.3333, 0.1667, 0.0716], ["N", 0.5, 0.5, 0.0716], ["N", 0.6667, 0.8333, 0.0716], ["N", 0.5, 0.0, 0.0716], ["N", 0.6667, 0.3333, 0.0716], ["N", 0.8333, 0.6667, 0.0716], ["N", 0.8333, 0.1667, 0.0716], ["Ga", 0.0, 0.5, 0.1149], ["Ga", 0.1667, 0.8333, 0.1149], ["Ga", 0.0, 0.0, 0.1149], ["Ga", 0.1667, 0.3333, 0.1149], ["Ga", 0.3333, 0.6667, 0.1149], ["Ga", 0.3333, 0.1667, 0.1149], ["Ga", 0.5, 0.5, 0.1149], ["Ga", 0.6667, 0.8333, 0.1149], ["Ga", 0.5, 0.0, 0.1149], ["Ga", 0.6667, 0.3333, 0.1149], ["Ga", 0.8333, 0.6667, 0.1149], ["Ga", 0.8333, 0.1667, 0.1149], ["N", 0.1667, 0.6667, 0.1291], ["N", 0.3333, 1.0, 0.1291], ["N", 0.1667, 0.1667, 0.1291], ["N", 0.3333, 0.5, 0.1291], ["N", 0.5, 0.8333, 0.1291], ["N", 0.5, 0.3333, 0.1291], ["N", 0.6667, 0.6667, 0.1291], ["N", 0.8333, 1.0, 0.1291], ["N", 0.6667, 0.1667, 0.1291], ["N", 0.8333, 0.5, 0.1291], ["N", 0.0, 0.8333, 0.1291], ["N", 1.0, 0.3333, 0.1291], ["Ga", 0.1667, 0.6667, 0.1724], ["Ga", 0.3333, 1.0, 0.1724], ["Ga", 0.1667, 0.1667, 0.1724], ["Ga", 0.3333, 0.5, 0.1724], ["Ga", 0.5, 0.8333, 0.1724], ["Ga", 0.5, 0.3333, 0.1724], ["Ga", 0.6667, 0.6667, 0.1724], ["Ga", 0.8333, 1.0, 0.1724], ["Ga", 0.6667, 0.1667, 0.1724], ["Ga", 0.8333, 0.5, 0.1724], ["Ga", 0.0, 0.8333, 0.1724], ["Ga", 1.0, 0.3333, 0.1724], ["N", 0.0, 0.5, 0.1865], ["N", 0.1667, 0.8333, 0.1865], ["N", 0.0, 0.0, 0.1865], ["N", 0.1667, 0.3333, 0.1865], ["N", 0.3333, 0.6667, 0.1865], ["N", 0.3333, 0.1667, 0.1865], ["N", 0.5, 0.5, 0.1865], ["N", 0.6667, 0.8333, 0.1865], ["N", 0.5, 0.0, 0.1865], ["N", 0.6667, 0.3333, 0.1865], ["N", 0.8333, 0.6667, 0.1865], ["N", 0.8333, 0.1667, 0.1865], ["Ga", 0.0, 0.5, 0.2298], ["Ga", 0.1667, 0.8333, 0.2298], ["Ga", 0.0, 0.0, 0.2298], ["Ga", 0.1667, 0.3333, 0.2298], ["Ga", 0.3333, 0.6667, 0.2298], ["Ga", 0.3333, 0.1667, 0.2298], ["Ga", 0.5, 0.5, 0.2298], ["Ga", 0.6667, 0.8333, 0.2298], ["Ga", 0.5, 0.0, 0.2298], ["Ga", 0.6667, 0.3333, 0.2298], ["Ga", 0.8333, 0.6667, 0.2298], ["Ga", 0.8333, 0.1667, 0.2298], ["N", 0.1667, 0.6667, 0.244], ["N", 0.3333, 1.0, 0.244], ["N", 0.1667, 0.1667, 0.244], ["N", 0.3333, 0.5, 0.244], ["N", 0.5, 0.8333, 0.244], ["N", 0.5, 0.3333, 0.244], ["N", 0.6667, 0.6667, 0.244], ["N", 0.8333, 1.0, 0.244], ["N", 0.6667, 0.1667, 0.244], ["N", 0.8333, 0.5, 0.244], ["N", 0.0, 0.8333, 0.244], ["N", 1.0, 0.3333, 0.244], ["H", 0.3333, 1.0, 0.2666], ["H", 0.1667, 0.1667, 0.2666], ["H", 0.3333, 0.5, 0.2666], ["H", 0.5, 0.8333, 0.2666], ["H", 0.6667, 0.6667, 0.2666], ["H", 0.6667, 0.1667, 0.2666], ["H", 0.8333, 0.5, 0.2666], ["H", 0.0, 0.8333, 0.2666], ["H", 1.0, 0.3333, 0.2666], ["Y", 0.2192, 0.693, 0.8664], ["O", 0.8814, 0.4264, 0.9026], ["O", 0.6698, 0.3187, 0.6611], ["O", 0.5688, 0.8666, 0.7455], ["Y", 0.3374, 0.1191, 0.8722], ["O", 0.5181, 0.5142, 0.6611], ["O", 0.0487, 0.6906, 0.7003], ["O", 0.6781, 0.5958, 0.8339], ["Y", 0.6575, 0.6896, 0.9318], ["Y", 0.5887, 0.9436, 0.6959], ["Y", 0.4768, 0.57, 0.8509], ["O", 0.6138, 0.6923, 0.7824], ["O", 0.8471, 0.012, 0.7744], ["Ta", 0.2275, 0.2351, 0.8032], ["Ta", 0.2395, 0.0667, 0.7379], ["O", 0.2837, 0.9024, 0.8504], ["O", 0.6062, 0.4594, 0.7702], ["O", 0.8548, 0.5282, 0.7904], ["Y", 0.9915, 0.1228, 0.6919], ["O", 0.4916, 0.0003, 0.9606], ["O", 0.1449, 0.6869, 0.7933], ["O", 0.642, 0.8415, 0.9622], ["O", 0.1874, 0.8821, 0.7566], ["O", 0.2652, 0.1182, 0.8264], ["Ta", 0.9999, 0.5261, 0.8141], ["O", 0.3313, 0.9984, 0.9158], ["O", 0.0215, 0.8386, 0.9107], ["O", 0.2936, 0.3375, 0.8614], ["O", 0.0236, 0.5008, 0.664], ["O", 0.1781, 0.8502, 0.9602], ["O", 0.9959, 0.4958, 0.9596], ["O", 0.4133, 0.1876, 0.7572], ["Ta", 0.0354, 0.8358, 0.6785], ["O", 0.31, 0.6592, 0.6588], ["O", 0.9465, 0.2244, 0.8817], ["O", 0.1538, 0.4971, 0.8402], ["O", 0.8322, 0.1595, 0.666], ["O", 0.0183, 0.6429, 0.8453], ["O", 0.1875, 0.4417, 0.8985], ["Ta", 0.4464, 0.5175, 0.7654], ["O", 0.3956, 0.4217, 0.8066], ["O", 0.0243, 0.3954, 0.7825], ["Ta", 0.6214, 0.3098, 0.7467], ["Ta", 0.7458, 0.6241, 0.7965], ["O", 0.2484, 0.3479, 0.7615], ["O", 0.63, 0.171, 0.713], ["O", 0.3425, 0.1603, 0.9588], ["Y", 0.3418, 0.3748, 0.6894], ["O", 0.5124, 0.5673, 0.8963], ["O", 0.5063, 0.0266, 0.661], ["O", 0.1948, 0.1862, 0.7156], ["Y", 0.9724, 0.6803, 0.7463], ["O", 0.1692, 0.337, 0.9565], ["O", 0.4904, 0.5476, 0.7251], ["Ta", 0.3255, 0.8214, 0.9369], ["O", 0.4372, 0.7658, 0.8477], ["O", 0.1478, 0.0822, 0.7763], ["O", 0.3356, 0.6008, 0.7679], ["Ta", 0.4918, 0.1775, 0.6826], ["O", 0.4941, 0.5119, 0.9573], ["Ta", 0.1419, 0.9888, 0.9329], ["Y", 0.1627, 0.8955, 0.8065], ["O", 0.8134, 0.6573, 0.9567], ["O", 0.186, 0.8552, 0.657], ["O", 0.5163, 0.3262, 0.7086], ["O", 0.3268, 0.6962, 0.9632], ["O", 0.681, 0.0377, 0.8293], ["O", 0.121, 0.5903, 0.7383], ["Y", 0.341, 0.3786, 0.9228], ["O", 0.8703, 0.3428, 0.8311], ["O", 0.7512, 0.9181, 0.9096], ["O", 0.4884, 0.2812, 0.9056], ["O", 0.8526, 0.6965, 0.6629], ["O", 0.1785, 0.697, 0.9123], ["Y", 0.7589, 0.2543, 0.8725], ["O", 0.3406, 0.0381, 0.7071], ["O", 0.4816, 0.8516, 0.9144], ["O", 0.1518, 0.2916, 0.6619], ["Ta", 0.4877, 0.9553, 0.835], ["O", 0.0256, 0.0024, 0.9606], ["Y", 0.8426, 0.344, 0.6915], ["O", 0.0087, 0.9817, 0.6592], ["Ta", 0.6687, 0.9846, 0.9333], ["O", 0.7866, 0.7201, 0.7394], ["O", 0.0735, 0.2262, 0.8221], ["O", 0.922, 0.7848, 0.7942], ["Ta", 0.1994, 0.6354, 0.6913], ["O", 0.0454, 0.9204, 0.715], ["Ta", 0.5089, 0.1775, 0.9358], ["Y", 0.9539, 0.6176, 0.9277], ["O", 0.3642, 0.202, 0.6587], ["O", 0.1937, 0.1413, 0.9067], ["Ta", 0.1262, 0.4232, 0.7469], ["O", 0.8204, 0.1418, 0.9571], ["O", 0.7945, 0.4508, 0.7288], ["O", 0.6428, 0.1348, 0.9143], ["O", 0.3524, 0.7938, 0.7089], ["Ta", 0.736, 0.8629, 0.7516], ["Y", 0.8293, 0.1802, 0.7965], ["Y", 0.6686, 0.6674, 0.6906], ["O", 0.2308, 0.4907, 0.7073], ["Ta", 0.1198, 0.3374, 0.8628], ["O", 0.7859, 0.9375, 0.7125], ["Y", 0.3373, 0.7948, 0.7586], ["Y", 0.9956, 0.3356, 0.9308], ["O", 0.6393, 0.3096, 0.9609], ["O", 0.5307, 0.1258, 0.8566], ["O", 0.9775, 0.286, 0.7245], ["O", 0.4112, 0.9409, 0.7979], ["O", 0.6874, 0.2291, 0.7725], ["O", 0.6377, 0.8176, 0.6639]]}, "definitions": "The barrier for holes is the channel's valence edge less the insulator's, and that for electrons is the insulator's conduction edge less the channel's. By our own rule, the glass's valence edge passes over one filled level for every 20 anions, which in oxides usually puts it 0.2 to 0.7 eV under the highest, and with nitrogen can put it further. Its conduction edge passes over up to as many empty levels that are spread over fewer than ten atoms.", "run_times": ["r²SCAN and HSE06 on the channel's crystal (4 atoms): 11 s on 16 vCPUs (Intel Xeon).", "melt, quench and vibrations of the glass with PET-MAD, 6 runs (96 atoms): 1,339 to 1,531 s each on 4 vCPUs (AMD EPYC).", "r²SCAN relaxation of the glass in the DFT code, 6 runs (96 atoms): 94 to 526 s each on 16 vCPUs (AMD EPYC, Intel Xeon).", "levels of the glass in the DFT code, once with HSE06 and twice with dielectric-dependent PBE0, 6 runs (96 atoms): 187 to 313 s each on 16 vCPUs (AMD EPYC, Intel Xeon).", "melt and quench of the insulator on the channel with PET-MAD, 10 runs (279 atoms): 1,312 to 1,697 s each on 16 vCPUs (AMD EPYC).", "r²SCAN relaxation of the stack in the DFT code, 10 runs (369 atoms): 405 to 625 s each on 16 vCPUs (AMD EPYC)."]}